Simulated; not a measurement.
{"formula": "Sr2RhO4", "space_group": "I4/mmm", "property": "surface energy and work function", "of": {"face": "(1 0 1)", "terminations": ["O, with Sr at 0.54 Å beneath it as cut", "Sr, with O at 0.71 Å beneath it as cut"]}, "method": {"name": "r²SCAN on a slab", "program": "dft", "known_error": "In our r²SCAN tests on four faces of Fe and Ni, work functions were 0.25 to 1.0 eV too low, and Fe's mean surface energy matched measurement; other magnets' are untested."}, "notes": ["The slab was started in the crystal's magnetic order, and no other was tried at the face.", "The surface stress is rough: in our test on one face of a metal, it went from 0.8 to 1.9 N/m with the mesh and the thickness.", "The moments are sizes, for each element's outermost atoms, however deep those lie. Each is within a sphere whose radius is about 0.4 of its atom's shortest bond, so a change in that bond at the face changes the value by that alone.", "The cut breaks 31.1 Sr–O (2.68 to 2.76 Å) and 3.9 Rh–O (1.94 Å) bonds per nm², for the two new faces together.", "The slab's two sides differ, so its energy and stress are their means, and any pair of numbers is in the order of the terminations.", "The slab is bare and stoichiometric. A learned potential (PET-OMat) chose its cut and starting positions, from which r²SCAN relaxed it, with its middle held. A reconstruction may have been missed, and no other thickness was tried.", "The remaining notes are on the crystal's structure and ground state.", "A real form can lie above another if it is made at high pressure or temperature. DFT can also misrank two forms, as r²SCAN puts rutile above anatase, and hcp Co above bcc.", "Without a U, r²SCAN can turn an insulating oxide or halide with moments into a metal.", "r²SCAN can give a metal moments that are too large, or that the real one lacks, and can choose the wrong order."], "caution": "The crystal's structure or ground state is in some doubt; see the notes after the results.", "values": {"mean_surface_energy_J_per_m2": 1.33, "work_function_eV": [4.27, 2.05], "mean_tensile_surface_stress_averaged_over_directions_N_per_m": 0.8, "outer_atoms_move_out_from_slab_middle_A": [{"O": -0.08}, {"Sr": -0.3}], "moment_within_spheres_of_topmost_atoms_μB": [{"Rh": 0.78}, {"Rh": 0.97}], "their_moment_within_spheres_in_the_crystal_μB": [{"Rh": 0.6}, {"Rh": 0.6}]}, "structure": {"cell": {"a": 3.889, "c": 12.643}, "sites": [["Sr", "4e", 0, 0, 0.3545], ["Rh", "2a", 0, 0, 0], ["O", "4c", 0, 0.5, 0], ["O", "4e", 0, 0, 0.162]], "relaxed_in": "r²SCAN", "starting_structure": "a calculated one from the Materials Project", "slab": {"atoms": 21, "thickness_A": 11.2, "surface_cell": {"a": 3.89, "b": 6.89, "gamma": 106.4}}}, "ground_state": {"method": "r²SCAN", "program": "dft", "energy_above_hull_meV_per_atom": 12, "magnetic_order": "ferromagnetic", "kind_of_order_is_decided_in_this_method": false}, "notes_on_the_results": {"notes": ["Another cut of this face gives 1.26 J/m², as the mean of its two sides.", "Another cut of this face gives 1.32 J/m², as the mean of its two sides.", "Another cut of this face gives 1.28 J/m².", "The remaining notes are on the crystal's structure and ground state.", "The crystal lies 12 meV per atom above another structure of this formula, one from the Materials Project in space group I4_1/acd.", "The magnetic order is undecided, since the lowest states are too close to rank with confidence.", "The ground state leaves out spin–orbit coupling, which is strong on Rh, and can change or remove the moments, and with them the order and any gap."]}, "run_times": {"this_property": ["The learned potential PET-OMat, first guess at the structure, which DFT may not use (7 atoms): 7 s on 4 vCPUs (Intel Xeon).", "The learned potential PET-OMat, screening and relaxations of candidate slabs, 3 runs (at most 96 atoms): from 56 s (1 face) to 7.7 min (13 faces) on 16 vCPUs (AMD EPYC), summing to 10 min.", "r²SCAN relaxation in a fixed cell (14 atoms, 100 k-points, spin-polarised, cell with vacuum, 4 steps): 31 s on 4 vCPUs (Intel Xeon 6975P-C).", "r²SCAN relaxation in a fixed cell, 5 runs (spin-polarised, cell with vacuum): from 77 s (21 atoms, 60 k-points, 6 steps) to 8.3 min (42 atoms, 30 k-points, 11 steps) on 16 vCPUs (AMD EPYC), summing to 22 min.", "r²SCAN single point, 8 runs (spin-polarised): from 16 s (14 atoms, 196 k-points, cell with vacuum) to 4.3 min (42 atoms, 56 k-points, cell with vacuum) on 16 vCPUs (AMD EPYC), summing to 18 min.", "r²SCAN single point, 2 runs (spin-polarised): 61 s (7 atoms, 2,156 k-points) and 3.7 min (14 atoms, 1,008 k-points) on 4 vCPUs.", "Together these used 14 vCPU-hours.", "These runs were for 6 cuts of its faces together."]}}